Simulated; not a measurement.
{"formula": "CrRhIr6", "space_group": "P4/mmm", "property": "magnetic ground state among collinear orders", "method": {"name": "r²SCAN", "program": "dft", "known_error": "On metals of V to Ni other than oxides and halides in our tests, it told rightly whether a magnet has a net moment or is an antiferromagnet in 82 of 96, made strong magnets' net moments 14% too large on average, and gave moments to 13 of 22 that have no magnetic order. Its competing phases and elements may have used any of our builds. Put on one zero, their energies agreed within 0.13 meV per atom in nine of ten, but about one magnetic run in fifty ended in another state."}, "notes": ["The moments are spins alone, and a site's is that within a sphere whose radius is about 0.4 of its atom's shortest bond.", "A label such as Ir1 counts that element's sites, in the structure's order.", "The values with spin–orbit coupling rest on a further run, with no atom moved and the spins started along c. All the others leave it out.", "r²SCAN puts the magnetic metals Cr, Fe and Co too low in energy beside many of their compounds, so one that has been made can seem unstable, most of all where that element is among its competing phases.", "Plain r²SCAN's moments in the antiferromagnetic metals that we tested were about right where the measured ones are large, but 1 to 2 μB too high where those are about 2 μB or less. Plain r²SCAN also gives moments, small or large, to many metals that have no magnetic order."], "caution": "Some of these results are doubtful; see the notes after them.", "values": {"magnetic_order": "antiferromagnetic", "kind_of_order_is_decided_in_this_method": true, "net_moment_μB_per_formula_unit": 0.0, "site_moments_μB": {"Cr": [2.34, -2.34], "Ir1": [0.24, -0.24], "Ir3": [0.23, -0.23]}, "with_spin_orbit": {"sizes_of_spin_moments_μB": {"Cr": 2.32, "Ir": {"from": 0.0, "to": 0.23}}}, "without_it_on_the_same_k_points": {"sizes_of_spin_moments_μB": {"Cr": 2.32, "Ir": {"from": 0.0, "to": 0.24}}}, "list_of_orders": [{"order": "the ground state's order (spins opposed in none of the Cr–Cr pairs at 3.82 Å and all at 7.65 Å)", "energy_meV_per_magnetic_atom": -46}, {"order": "parallel spins", "energy_meV_per_magnetic_atom": 0}, {"order": "spins opposed in all of the Cr–Cr pairs at 3.82 Å and all at 7.65 Å", "energy_meV_per_magnetic_atom": 17.5}, {"order": "spins opposed in all of the Cr–Cr pairs at 3.82 Å and none at 7.65 Å", "energy_meV_per_magnetic_atom": 52}]}, "structure": {"cell": {"a": 3.819, "c": 7.647}, "sites": [["Cr", "1a", 0, 0, 0], ["Rh", "1b", 0, 0, 0.5], ["Ir", "1c", 0.5, 0.5, 0], ["Ir", "1d", 0.5, 0.5, 0.5], ["Ir", "4i", 0, 0.5, 0.2473]], "relaxed_in": "r²SCAN", "starting_structure": "a calculated one from the Alexandria database"}, "ground_state": {"method": "r²SCAN", "program": "dft", "energy_above_hull_meV_per_atom": 18}, "notes_on_the_results": {"notes": ["By their coarse meshes of k-points, the list's energies can be several meV off.", "Spins are parallel out to 5.40 Å, and opposed in 1/3 of the Cr–Cr pairs at 7.64 Å and in half at 8.54 Å. The spins form alternating (001) layers, 7.6 Å apart.", "This is the lowest state found from seven collinear starts. The list's distances and energies, per Cr, are from rougher runs with fewer k-points, on the structure relaxed from parallel spins. With the two compared states relaxed and with the full k-points, this state lies 41 meV per Cr below parallel spins. The list leaves out further states, from +117 up."]}}